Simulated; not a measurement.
{"formula": "Sr3Au3Sn", "space_group": "C2/m", "property": "electric field gradients and quadrupole couplings", "method": {"name": "r²SCAN", "program": "dft", "known_error": "These runs use's own PAW data, which differ from the ground state's."}, "notes": ["The gradients are for atoms at rest. Vzz is the tensor's principal value of largest size. A coupling is the size of eQVzz/h, for the isotope's tabulated quadrupole moment Q (Stone, IAEA, INDC(NDS)-0833, 2021). A site's number counts its element's sites in the structure's order.", "Spin–orbit coupling is left out, which can move the gradients at and beside Au and Sn. In our tests it moved some heavy elements' by next to nothing, and Bi's in Bi₂Se₃ by over half."], "caution": "Some of these results are doubtful; see the notes after them.", "values": {"sites": {"Sr1": {"Vzz_1e21_V_per_m2": 3.55, "asymmetry": 0.65, "isotope": "87Sr", "quadrupole_coupling_size_MHz": 26.2, "highest_NQR_line_MHz": 4.21}, "Sr2": {"Vzz_1e21_V_per_m2": -2.63, "asymmetry": 0.72, "isotope": "87Sr", "quadrupole_coupling_size_MHz": 19.4, "highest_NQR_line_MHz": 3.1}, "Sr3": {"Vzz_1e21_V_per_m2": 1.6, "asymmetry": 0.55, "isotope": "87Sr", "quadrupole_coupling_size_MHz": 11.8, "highest_NQR_line_MHz": 1.92}, "Au1": {"Vzz_1e21_V_per_m2": 16.6, "asymmetry": 0.18, "Vzz_axis": "at 86° to its shortest bond (to Sn)", "isotope": "197Au", "quadrupole_coupling_size_MHz": 219, "highest_NQR_line_MHz": 110}, "Au2": {"Vzz_1e21_V_per_m2": 15.8, "asymmetry": 0.42, "Vzz_axis": "along b", "isotope": "197Au", "quadrupole_coupling_size_MHz": 209, "highest_NQR_line_MHz": 107}, "Au3": {"Vzz_1e21_V_per_m2": -19.5, "asymmetry": 0.8, "Vzz_axis": "towards a neighbouring Sn", "isotope": "197Au", "quadrupole_coupling_size_MHz": 258, "highest_NQR_line_MHz": 142}, "Sn": {"Vzz_1e21_V_per_m2": 12.5, "asymmetry": 0.31}}}, "structure": {"cell": {"a": 11.789, "b": 4.562, "c": 15.835, "beta": 109.58}, "sites": [["Sr", "4i", 0.0232, 0, 0.3849], ["Sr", "4i", 0.1059, 0, 0.9228], ["Sr", "4i", 0.2421, 0, 0.2292], ["Au", "4i", 0.3694, 0, 0.4584], ["Au", "4i", 0.3902, 0, 0.9235], ["Au", "4i", 0.4731, 0, 0.7711], ["Sn", "4i", 0.2616, 0, 0.6018]], "relaxed_in": "r²SCAN", "starting_structure": "a calculated one from the Alexandria database"}, "ground_state": {"method": "r²SCAN", "program": "dft", "energy_above_hull_meV_per_atom": 59, "magnetic_order": "none"}, "notes_on_the_results": {"notes": ["By Löwdin's projections in the DFT code, Au1's d orbitals hold 9.63 electrons, and dxy + dx²−y² − (dxz + dyz)/2 − dz² is −0.01, with z along the axis of Vzz; Au2's d orbitals hold 9.72 electrons, and dxy + dx²−y² − (dxz + dyz)/2 − dz² is 0.00, with z along the axis of Vzz; Au3's d orbitals hold 9.70 electrons, and dxy + dx²−y² − (dxz + dyz)/2 − dz² is +0.02, with z along the axis of Vzz. These counts move charge from anions to cations, so they compare only between sites with like neighbours, and to about 0.03 electron. A positive imbalance makes Vzz more positive, but uneven p orbitals, which aren't counted, often outweigh it.", "The gradient at Au1, Au2 and Au3 is less sure than the known error says. Those of linear gold(I) were 11 to 38% too small, and those of square-planar gold(III) up to 1.9 mm/s off, most of all where the measured one is near zero.", "At Sr1, Sr2, Sr3 and Sn, a coarser mesh of k-points may change the gradient by up to a quarter, or by 0.04 × 10²¹ V/m² where it is small."]}, "run_times": {"this_property": ["r²SCAN single point with electric field gradients (14 atoms, 540 k-points): 1.7 min on 16 vCPUs (Intel Xeon).", "r²SCAN single point with electric field gradients on a coarser k-mesh as a check (14 atoms, 288 k-points): 74 s on 4 vCPUs (Intel Xeon).", "r²SCAN single point (14 atoms, 288 k-points): 30 s on 16 vCPUs (AMD EPYC).", "Together these used 40 vCPU-minutes."]}}